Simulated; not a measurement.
{"formula": "Co5RuGa6", "space_group": "Cmmm", "property": "Mössbauer parameters", "of": {"nucleus": "99Ru"}, "method": {"name": "r²SCAN", "program": "dft", "known_error": "In our tests its isomer shifts missed 11 measured ones by 0.06 mm/s on average, of a range of 1.9."}, "notes": ["The parameters are for atoms at rest. Velocities are for the γ ray of 89.4 keV. The coupling is eQVzz, for the excited level's tabulated quadrupole moment Q of +231 mb (Stone, IAEA, INDC(NDS)-0833, 2021).", "The hyperfine field rests on the calculated magnetic order, leaves out its orbital and dipolar parts, which can be as large, and isn't given as a value. In our tests on two oxides, with parallel spins, it was 0.9 and 2.9 times the measured one.", "The isomer shift is against Ru metal, from the density at the nucleus by a straight line that is fitted to the measured shifts of 11 sites. Four of those are complex ions, which we calculated in salts of our own choice. We haven't compared this nucleus's calculated couplings with measured ones.", "The gradients are those of the magnetic state, whose order, uneven filling of the orbitals or slight distortion can give a site a gradient or an asymmetry that the structure's symmetry forbids.", "The remaining notes are on the crystal's structure and ground state.", "r²SCAN puts the magnetic metals Cr, Fe and Co too low in energy beside many of their compounds, so one that has been made can seem unstable, most of all where that element is among its competing phases.", "r²SCAN can give a metal moments that are too large, or that the real one lacks, and can choose the wrong order."], "caution": "The crystal's structure or ground state is in some doubt; see the notes after the results.", "structure": {"cell": {"a": 4.06, "b": 12.191, "c": 5.794}, "sites": [["Co", "2a", 0, 0, 0], ["Co", "4i", 0, 0.3326, 0], ["Co", "4j", 0, 0.3312, 0.5], ["Ru", "2d", 0, 0, 0.5], ["Ga", "4l", 0, 0.5, 0.2424], ["Ga", "8n", 0, 0.1691, 0.2477]], "relaxed_in": "r²SCAN", "starting_structure": "a calculated one from the Alexandria database"}, "values": {"sites": {"Ru": {"isomer_shift_mm_per_s": -0.52, "quadrupole_coupling_mm_per_s": -0.09, "Vzz_1e21_V_per_m2": -1.14, "asymmetry": 0.0, "Vzz_axis": "at 68° to its shortest bond (to Ga)", "contact_hyperfine_field_T": null}}}, "ground_state": {"method": "r²SCAN", "program": "dft", "energy_above_hull_meV_per_atom": 24, "magnetic_order": "antiferromagnetic"}, "notes_on_the_results": {"notes": ["At Ru the calculation gives a contact hyperfine field of size 2.7 T.", "By Löwdin's projections, Ru's d orbitals hold 7.62 electrons, and dxy + dx²−y² − (dxz + dyz)/2 − dz² is −0.03, with z along the axis of Vzz. These counts move charge from anions to cations, so they compare only between sites with like neighbours, and to about 0.03 electron. A positive imbalance makes Vzz more positive, but uneven p orbitals, which aren't counted, often outweigh it.", "The remaining notes are on the crystal's structure and ground state.", "In its magnetic order, a distortion strains the crystal by up to 0.4%, which is averaged out in the structure that is given."]}, "run_times": {"this_property": ["r²SCAN single point with electric field gradients, 2 runs (24 atoms, spin-polarised): 3.5 min (288 k-points) and 7.8 min (640 k-points) on 16 vCPUs (AMD EPYC).", "r²SCAN single point (24 atoms, 288 k-points, spin-polarised): 5.1 min on 16 vCPUs (AMD EPYC).", "Together these used 4.4 vCPU-hours."]}}